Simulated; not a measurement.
{"formula": "MoRhP", "space_group": "Pnma", "property": "phonon-limited electrical resistivity", "method": {"name": "Harmonic phonons and their coupling to the electrons by linear response in r²SCAN, without spin–orbit coupling, and then the Boltzmann equation, whose result our own script scales to the converged plasma energy", "program": "dft", "known_error": "In our tests it gave 0.35 to 1.6 times the measured resistivities of 37 compounds, and typically 0.85 times."}, "notes": ["The mesh of phonons stands for a supercell 12 Å wide. The electrons' smearing of 0.4 eV, with which the phonons were calculated, can hide a weak charge-density wave. For the sums over the Fermi surface, the phonons and their coupling were interpolated onto a much denser mesh.", "The resistivity that is given without an axis is the inverse of the conductivity's mean over directions, the mean free path is a mean too, and the plasma energy a root mean square.", "In our tests on 20 superconductors, λ in r²SCAN was typically 1.5 times the value inferred from experiment."], "caution": "Some of these results are doubtful; see the notes after them.", "values": {"resistivity_300K_microohm_cm": 59, "resistivity_by_axis_300K_microohm_cm": {"a": 84, "b": 37, "c": 84}, "resistivity_rise_300K_percent_per_K": 0.38, "resistivity_77K_microohm_cm": 7.4, "resistivity_of_8nm_wire_along_best_of_three_axes_300K_microohm_cm": 54, "current_weighted_mean_free_path_300K_nm": 5.4, "drude_lifetime_300K_fs": 15, "electronic_thermal_conductivity_by_wiedemann_franz_300K_W_per_m_K": 12, "plasma_energy_eV": 2.4, "plasma_energy_by_axis_eV": {"a": 2.0, "b": 3.0, "c": 1.9}, "root_mean_square_fermi_speed_1e6_m_per_s": 0.3, "states_of_both_spins_at_fermi_level_per_eV_per_atom": 0.33, "electron_phonon_coupling_lambda": 0.3, "transport_electron_phonon_coupling": 0.3, "phonon_energy_below_which_half_of_the_transport_coupling_lies_meV": 21, "phonon_energy_below_which_half_of_the_resistivity_at_77K_lies_meV": 17}, "structure": {"cell": {"a": 5.947, "b": 3.919, "c": 6.978}, "sites": [["Mo", "4c", 0.0332, 0.25, 0.1638], ["Rh", "4c", 0.1374, 0.25, 0.5725], ["P", "4c", 0.2488, 0.25, 0.8852]], "relaxed_in": "r²SCAN", "starting_structure": "a calculated one from the Materials Project"}, "ground_state": {"method": "r²SCAN", "program": "dft", "energy_above_hull_meV_per_atom": 16, "magnetic_order": "none"}, "notes_on_the_results": {"notes": ["In μΩ cm, the resistivity is 1207 times the transport coupling, λ_tr, over the square of the plasma energy in eV, times 0.92 for how fully 300 K excites the phonons, and times 1.00 for the rest: the current favours the states that scatter least, and the bands change within kT of the Fermi level. The rise with temperature and the value at 77 K are by Ziman's formula, which at 77 K lay 10 to 80% above the full Boltzmann equation in our tests.", "The wire is a square one along b, the best of three directions at right angles, whose walls scatter every electron diffusely. Wires in other directions may differ: in our two tests on cubic metals, they gave up to 7% more in NiAl, and about twice as much in ReO₃.", "The mean free path isn't scaled to the converged plasma energy, and its convergence with the mesh for the Fermi surface wasn't checked. With an eighth of the points on the mesh for the Fermi surface, the resistivity comes out within 1%, and the wire's differs by under 1%. The full mesh's density of states is within 3% of the converged one. The phonons' own mesh wasn't refined. At q = (0, 0, 0.5), q = (0, 0.5, 0), q = (0, 0.5, 0.5), q = (0.5, 0, 0.5), q = (0.5, 0.5, 0) and q = (0.5, 0.5, 0.5) in the reciprocal axes of the cell that is given, where a distortion would double the primitive cell, the phonons are merely interpolated, so an instability there could be missed."]}, "run_times": {"this_property": ["r²SCAN single point, 2 runs (12 atoms): 7 s (60 k-points) and 26 s (540 k-points) on 4 vCPUs (Intel Xeon).", "r²SCAN relaxation (12 atoms, 224 k-points, 2 steps): 8 s on 16 vCPUs (AMD EPYC).", "r²SCAN DFPT electron–phonon coupling with its ground state, Boltzmann resistivity and Eliashberg equations (12 atoms, 324 k-points, 12-point q-mesh, 6,144-point fine k- and q-mesh): 27 min on 60 vCPUs (Intel Xeon).", "Together these used 27 vCPU-hours."]}}